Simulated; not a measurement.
{"formula": "AgIrS2", "space_group": "P2_1/m", "property": "phonon spectrum", "method": {"name": "harmonic phonons by finite displacements in r²SCAN", "program": "The DFT code for the forces and phonopy 4.13 for the interpolation, with our own scripts for the force constants and sums", "known_error": "In our tests of r²SCAN on insulators without moments, the highest optical frequency at Γ, without any longitudinal shift, was typically 1.3% from the measured one (91 crystals) and the entropy at 298 K 1.2% (62), with nine in ten within about 6 and 4%, but one soft polar mode was 30% too low."}, "notes": ["The force constants are from frozen waves at 8 distinct wavevectors, on a superlattice that is at least 7 Å across.", "The LO–TO splitting is from Born charges and ε∞ found by perturbation theory with r²SCAN.", "On a superlattice under 10 Å across the displacements may be off by 5% or more, since it has few of the long waves on which they rest.", "The sums over the modes are given whether or not the crystal survives to each temperature, and leave out anharmonicity and thermal expansion.", "An instability between the calculated wavevectors could be missed, as could a weak one to a uniform strain.", "The Debye temperature is that of a Debye spectrum with the same mean frequency, and can lie far from the usual one, which rests on the sound waves.", "The dispersion's lines are in the reciprocal axes of the conventional cell, and run from Γ up to the wave that doubles the primitive cell. A point with * is interpolated, which is least sure for the lowest branches, and can make a real mode imaginary. At ζ = 0 the longitudinal modes have their shift for that direction. On a superlattice under 10 Å across, a low mode with * can be off by half or more, as one was in our test of HfVGe.", "Wavevectors q are in the reciprocal axes of the conventional cell.", "The values leave out spin–orbit coupling.", "The remaining notes are on the crystal's structure and ground state.", "r²SCAN puts Cu's and Ag's filled d levels too high, so such a compound's gap is typically 0.6 to 1.1 eV too narrow, and can close."], "values": {"has_imaginary_modes": false, "highest_frequency_cm-1": 427, "optical_frequencies_at_gamma_cm-1": [26, 54, 64, 65, 124, 142, 159, 167, 203, 304, 320, 320, 334, 344, 348, 355, 355, 376, 388, 390, 416], "frequencies_at_zone_boundary_cm-1": {"q = (1/2, 1/2, 1/2)": [13, 13, 52, 52, 124, 124, 142, 142, 159, 159, 204, 204, 304, 304, 334, 334, 344, 344, 348, 348, 388, 388, 390, 390], "q = (0, 0, 1/2)": [19, 19, 42, 56, 56, 57, 101, 133, 138, 141, 148, 205, 312, 321, 326, 326, 339, 346, 347, 355, 359, 369, 399, 427], "q = (0, 1/2, 1/2)": [20, 20, 52, 52, 135, 135, 135, 135, 156, 156, 190, 190, 291, 291, 339, 339, 344, 344, 356, 356, 367, 367, 404, 404], "q = (1/2, 1/2, 0)": [35, 35, 54, 54, 132, 132, 139, 139, 141, 141, 205, 205, 312, 312, 321, 321, 338, 338, 359, 359, 369, 369, 400, 400], "q = (1/2, 0, 0)": [38, 46, 49, 51, 72, 75, 93, 97, 139, 142, 162, 163, 301, 306, 325, 326, 339, 341, 343, 344, 386, 389, 417, 418], "q = (0, 1/2, 0)": [39, 39, 46, 46, 107, 107, 153, 153, 156, 156, 190, 190, 293, 293, 334, 334, 335, 335, 354, 354, 383, 383, 397, 397], "q = (1/2, 0, 1/2)": [39, 48, 56, 57, 87, 91, 97, 101, 130, 132, 158, 162, 306, 308, 325, 327, 335, 337, 341, 343, 380, 382, 422, 423]}, "dispersion_cm-1": {"(ζ, 0, 0)": {"ζ = 0": [0, 0, 0, 26, 54, 64, 65, 124, 142, 159, 167, 203, 304, 320, 320, 334, 344, 348, 355, 356, 376, 388, 390, 416], "ζ = 1/8*": [11, 17, 27, 31, 54, 66, 67, 121, 138, 159, 167, 200, 306, 317, 321, 327, 347, 348, 353, 354, 377, 384, 398, 417], "ζ = 1/4*": [24, 33, 33, 50, 53, 70, 81, 110, 128, 159, 166, 189, 310, 311, 317, 324, 346, 346, 348, 350, 381, 385, 406, 419], "ζ = 3/8*": [36, 41, 44, 52, 58, 80, 93, 110, 112, 158, 164, 170, 304, 309, 318, 327, 342, 343, 344, 346, 384, 388, 413, 419], "ζ = 1/2": [38, 46, 49, 51, 72, 75, 93, 97, 139, 142, 162, 163, 301, 306, 325, 326, 339, 341, 343, 344, 386, 389, 417, 418]}, "(0, ζ, 0)": {"ζ = 0": [0, 0, 0, 26, 54, 64, 65, 124, 142, 159, 167, 203, 304, 320, 320, 334, 344, 348, 355, 356, 376, 388, 390, 416], "ζ = 1/8*": [20, 29, 40, 45, 52, 69, 83, 127, 152, 157, 166, 200, 304, 316, 321, 333, 343, 352, 357, 359, 376, 382, 389, 412], "ζ = 1/4*": [36, 39, 46, 47, 61, 95, 133, 134, 149, 164, 173, 191, 303, 308, 323, 328, 345, 348, 362, 362, 375, 378, 386, 404], "ζ = 3/8*": [41, 41, 42, 47, 82, 127, 128, 148, 160, 172, 176, 189, 297, 298, 327, 329, 341, 346, 350, 358, 380, 384, 388, 401], "ζ = 1/2": [39, 39, 46, 46, 107, 107, 153, 153, 156, 156, 190, 190, 293, 293, 334, 334, 335, 335, 354, 354, 383, 383, 397, 397]}, "(0, 0, ζ)": {"ζ = 0": [0, 0, 0, 26, 54, 64, 65, 124, 142, 159, 171, 203, 304, 320, 320, 334, 344, 348, 355, 355, 376, 388, 390, 416], "ζ = 1/8*": [7, 7, 29, 33, 54, 63, 64, 124, 142, 157, 169, 204, 305, 321, 321, 332, 346, 347, 354, 354, 372, 385, 393, 418], "ζ = 1/4*": [13, 13, 35, 55, 60, 62, 64, 125, 141, 152, 163, 204, 308, 322, 322, 327, 344, 349, 351, 352, 365, 379, 396, 422], "ζ = 3/8*": [18, 18, 40, 56, 58, 59, 89, 128, 141, 144, 154, 204, 311, 323, 325, 325, 340, 348, 348, 355, 358, 373, 398, 426], "ζ = 1/2": [19, 19, 42, 56, 56, 57, 101, 133, 138, 141, 148, 205, 312, 321, 326, 326, 339, 346, 347, 355, 359, 369, 399, 427]}}, "density_of_states": {"bin_width_cm-1": 25, "percent_of_modes": [1, 10, 8, 3, 5, 10, 8, 4, 1, 0, 0, 1, 11, 15, 9, 9, 5, 0]}, "mean_frequency_cm-1": 229, "mean_frequency_by_element_cm-1": {"Ag": 85, "Ir": 161, "S": 335}, "debye_temperature_of_the_mean_frequency_K": 439, "widest_gap_cm-1": 86, "branch_groups": [{"branches": 12, "range_cm-1": [0, 205], "kinetic_energy_percent": {"Ag": 48, "Ir": 45}}, {"branches": 12, "range_cm-1": [291, 427], "kinetic_energy_percent": {"S": 93}}], "zero_point_energy_meV_per_atom": 42.6, "vibrational_free_energy_meV_per_atom": {"50 K": 42, "100 K": 38, "200 K": 20, "298 K": -7, "600 K": -130, "1000 K": -351}, "vibrational_entropy_J_per_K_mol_atoms": {"50 K": 4.8, "100 K": 11.1, "200 K": 22.1, "298 K": 30.3, "600 K": 46.6, "1000 K": 59.1}, "isochoric_heat_capacity_J_per_K_mol_atoms": {"50 K": 6.5, "100 K": 12.1, "200 K": 19.3, "298 K": 22.0, "600 K": 24.1, "1000 K": 24.6}, "isochoric_specific_heat_at_298_K_J_per_g_K": 0.242, "mean_on_site_force_constant_N_per_m": {"Ag": 79, "Ir": 352, "S": 221}, "rms_displacement_along_one_axis_at_298_K_Å": {"Ag": 0.168, "Ir": 0.062, "S": 0.072}, "rms_displacement_along_one_axis_at_0_K_Å": {"Ag": 0.053, "Ir": 0.026, "S": 0.043}, "rms_displacement_by_axis_at_298_K_Å": {"Ag": {"a": 0.183, "b": 0.214, "c": 0.085}, "Ir": {"a": 0.061, "b": 0.058, "c": 0.066}, "S": {"a": 0.074, "b": 0.072, "c": 0.069}}}, "structure": {"cell": {"a": 6.188, "b": 3.571, "c": 7.393, "beta": 106.18}, "sites": [["Ag", "2e", 0.2234, 0.25, 0.0012], ["Ir", "2e", 0.7499, 0.25, 0.4969], ["S", "2e", 0.1352, 0.25, 0.6661], ["S", "2e", 0.3588, 0.25, 0.3362]], "relaxed_in": "r²SCAN", "starting_structure": "a calculated one from the Alexandria database"}, "ground_state": {"method": "r²SCAN", "program": "dft", "energy_above_hull_meV_per_atom": 0, "magnetic_order": "none"}, "notes_on_the_results": {"notes": ["The optical frequencies at Γ are without the shift of the longitudinal modes, which takes none above the highest.", "The zone's boundary is listed only where a wave doubles the cell. The softest mode there has 96% of its kinetic energy on Ag, and moves the atoms mostly along b. Ag moves furthest."]}, "run_times": {"this_property": ["r²SCAN single point, 17 runs (8 atoms, 192 k-points): 14 to 27 s each on 4 vCPUs (AMD EPYC), summing to 6.4 min.", "r²SCAN single point, 48 runs (16 atoms, 96 k-points): 14 to 30 s each on 16 vCPUs (AMD EPYC), summing to 14 min.", "r²SCAN DFPT permittivity and Born charges with their ground state (8 atoms, 144 k-points, further k-points of its own for the field's response): 39 s on 16 vCPUs (AMD EPYC).", "phonopy, phonon spectrum and thermal properties from given force constants (8 atoms): 3 s on 4 vCPUs (AMD EPYC).", "phonopy, phonon density of states from given force constants (8 atoms): 2 s on 4 vCPUs (AMD EPYC).", "phonopy, phonon dispersion from given force constants (8 atoms): 2 s on 4 vCPUs (AMD EPYC).", "Together these used 4.3 vCPU-hours."]}}